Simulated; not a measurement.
{"formula": "SrLa(BO3)2", "space_group": "C2/c", "property": "orbital make-up of the electronic states", "method": {"name": "r²SCAN, with Löwdin's projections of the states", "program": "our DFT code", "known_error": "In our tests on 61 crystals, our DFT code and VASP agreed within 0.05 eV on a centre and 1 point on a share nine times in ten, but another choice of orbitals often changes a share by 10 to 60% of itself, and typically moves a centre by 0.1 eV, or by 0.3 for an early metal's d and 0.7 for a metal's p."}, "notes": ["Our DFT code projects the states on free atoms' orbitals, made orthogonal by Löwdin's method, and our own script averages over energy, so counts and shares are approximate.", "A shell's centre is the mean energy of the middle 80% of its filled states, over all its element's atoms, and its marks are the means around their 10% and 90% points. Its count includes its share of the bonds, so a formally empty shell has one too.", "What a shell has below the lowest energy that is counted, as in the 2s bands of N, O and F, is left out, so its count can be short.", "Energies are from the Fermi level, and states are counted down to −12 eV. A shell may have gaps between its marks, so its centre is a mean and needn't be a level. Weight in a distant band can pull a mark far out, and the centre too.", "Densities of states are of both spins, and are converged to about 5%, except beside narrow peaks and in dips. Those at the Fermi level are averaged over about 0.1 eV, so beside a steep edge they take in its tail.", "The rest of the states lies in shells that aren't named, such as most elements' outer s, or in no orbital, as between the atoms. Most metals' empty p shells aren't projected on, so their neighbours' counts and shares take in part of that weight.", "The empty d shell of Sr is projected on for the shares, and not for the counts.", "The d shells of Sr and La are wide enough to take in part of the neighbours' states, so their weight in the filled states and at the Fermi level can be too high.", "The f shell of La is empty in the free atom, so its count is mixed in from other states, and its weight in the filled states and at the Fermi level depends much on the projection.", "The remaining notes are on the crystal's structure and ground state.", "r²SCAN can give a metal moments that are too large, or that the real one lacks, and can choose the wrong order."], "caution": "The crystal's structure or ground state is in some doubt; see the notes after the results.", "structure": {"cell": {"a": 8.882, "b": 9.694, "c": 6.86, "beta": 110.92}, "sites": [["Sr", "4e", 0, 0.1587, 0.25], ["La", "4e", 0, 0.6078, 0.25], ["B", "8f", 0.2458, 0.1041, 0.7236], ["O", "8f", 0.1027, 0.3852, 0.1282], ["O", "8f", 0.1525, 0.2175, 0.648], ["O", "8f", 0.1937, 0.0212, 0.1334]], "relaxed_in": "r²SCAN", "starting_structure": "a calculated one from the Alexandria database"}, "values": {"filled_shells": {"La 5d": {"electrons_per_atom": 1.1, "centre_eV": -3.17, "lower_mark_eV": -5.4, "upper_mark_eV": -1.1}, "La 4f": {"electrons_per_atom": 0.2, "centre_eV": -2.06, "lower_mark_eV": -4.7, "upper_mark_eV": -0.7}, "B 2p": {"electrons_per_atom": 1.0, "centre_eV": -4.08, "lower_mark_eV": -4.7, "upper_mark_eV": -3.3}, "O 2p": {"electrons_per_atom": 4.9, "centre_eV": -2.5, "lower_mark_eV": -5.1, "upper_mark_eV": -0.8}}, "states_at_the_fermi_level_per_eV_per_atom": 0.22, "mean_states_per_eV_per_atom_in_ranges_from_the_fermi_level": {"−1.5 to 0 eV": 0.75, "−0.3 to 0 eV": 0.24, "0 to 0.3 eV": 0.33, "0 to 1.5 eV": 0.067}, "shares_at_the_fermi_level_percent": {"O 2p": 94, "La 5d": 2, "Sr 4d": 1, "La 4f": 1, "the rest": 2}, "states_at_the_fermi_level_per_eV_per_atom_of_its_element": {"Sr 4d": 0.029, "La 5d": 0.037, "La 4f": 0.025, "B 2p": 0.002, "O 2p": 0.34}}, "ground_state": {"method": "r²SCAN", "program": "our DFT code", "energy_above_hull_meV_per_atom": 122, "magnetic_order": "antiferromagnetic", "kind_of_order_is_decided_in_this_method": false}, "notes_on_the_results": {"notes": ["Within 1.5 eV of the Fermi level the density of states, per eV and atom and averaged over about 0.1 eV, is highest (1.41) at −1.00 eV. It stays above half of that from −2.08 to −0.68 eV, which reaches beyond those 1.5 eV. Within 1.5 eV of the Fermi level it is lowest (0.000) at the upper end of that range.", "The remaining notes are on the crystal's structure and ground state.", "The magnetic order is undecided, since the lowest states are too close to rank with confidence.", "The crystal's carriers and moments are those of holes in its anions' p bands. A functional without exact exchange spreads such holes too far, and so can a hybrid on the same symmetric structure. A real crystal would probably trap them, on single anions or in bonds between two, and not be a magnetic metal."]}, "run_times": {"this_property": ["Our DFT code, r²SCAN single point with density of states, 2 runs (20 atoms, 6×6×6 k-mesh, 1,210-point k-mesh for the density of states, spin-polarised): 3.7 to 4.0 min each on 16 vCPUs (AMD EPYC).", "Of these, the runs added for the analysis of the shells (methods run: r²SCAN) used 60 vCPU-minutes.", "Of these, the runs added for the analysis of the Fermi level (methods run: r²SCAN) used 64 vCPU-minutes.", "A calculation may also rest on runs that weren't added for it."]}}